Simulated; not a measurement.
{"formula": "C2H5N3O4S2", "space_group": "P2_12_12_1", "property": "orbital make-up of the electronic states", "method": {"name": "r²SCAN+rVV10, with Löwdin's projections of the states", "program": "our DFT code", "known_error": "In our tests on 61 crystals, our DFT code and VASP agreed within 0.05 eV on a centre and 1 point on a share nine times in ten, but another choice of orbitals often changes a share by 10 to 60% of itself, and typically moves a centre by 0.1 eV, or by 0.3 for an early metal's d and 0.7 for a metal's p."}, "notes": ["Our DFT code projects the states on free atoms' orbitals, made orthogonal by Löwdin's method, and our own script averages over energy, so counts and shares are approximate.", "A shell's centre is the mean energy of the middle 80% of its filled states, over all its element's atoms, and its marks are the means around their 10% and 90% points. Its count includes its share of the bonds, so a formally empty shell has one too.", "Energies are from the valence-band top, and states are counted down to −12 eV. A shell may have gaps between its marks, so its centre is a mean and needn't be a level. Weight in a distant band can pull a mark far out, and the centre too.", "The shares of the highest filled and the lowest empty state are means over any states that are degenerate with them. Those within 0.3 eV can differ, since a flatter band nearby can outweigh that state.", "The rest of the states lies in shells that aren't named, such as most elements' outer s, or in no orbital, as between the atoms.", "The remaining notes are on the crystal's structure and ground state.", "In a crystal of molecules, the gap in r²SCAN+rVV10 was typically 35 to 45% narrower than by G₀W₀ in our tests."], "caution": "Some of these results are doubtful; see the notes after them.", "values": {"filled_shells": {"C 2p": {"electrons_per_atom": 2.4, "centre_eV": -5.61, "lower_mark_eV": -10.2, "upper_mark_eV": -1.6}, "H 1s": {"electrons_per_atom": 0.5, "centre_eV": -8.04, "lower_mark_eV": -10.7, "upper_mark_eV": -4.8}, "O 2p": {"electrons_per_atom": 4.9, "centre_eV": -3.57, "lower_mark_eV": -7.9, "upper_mark_eV": -1.1}, "N 2p": {"electrons_per_atom": 3.6, "centre_eV": -5.36, "lower_mark_eV": -10.5, "upper_mark_eV": -0.6}, "S 3p": {"electrons_per_atom": 2.5, "centre_eV": -4.32, "lower_mark_eV": -8.6, "upper_mark_eV": -1.2}}, "shares_within_0.3_eV_of_the_valence_band_top_percent": {"N 2p": 67, "S 3p": 16, "C 2p": 15, "O 2p": 2, "the rest": 1}, "shares_within_0.3_eV_of_the_conduction_band_bottom_percent": {"C 2p": 50, "N 2p": 24, "S 3p": 17, "H 1s": 1, "the rest": 8}, "shares_of_the_highest_filled_state_percent": {"N 2p": 69, "C 2p": 15, "S 3p": 14, "O 2p": 1, "the rest": 1}, "shares_of_the_lowest_empty_state_percent": {"C 2p": 50, "N 2p": 23, "S 3p": 17, "H 1s": 1, "the rest": 8}}, "structure": {"cell": {"a": 5.116, "b": 10.153, "c": 12.91}, "sites": [["C", "4a", 0.0716, 0.1644, 0.3715], ["C", "4a", 0.1825, 0.8625, 0.1467], ["H", "4a", -0.0042, 0.0564, 0.7115], ["H", "4a", 0.1101, 0.455, 0.4448], ["H", "4a", 0.151, 0.0658, 0.3695], ["H", "4a", 0.1723, 0.1705, 0.9717], ["H", "4a", 0.1855, 0.9481, 0.6364], ["O", "4a", 0.1068, 0.133, 0.9041], ["O", "4a", 0.2003, 0.4333, 0.0104], ["O", "4a", 0.2298, 0.2174, 0.0869], ["O", "4a", 0.2307, 0.4101, 0.1986], ["N", "4a", 0.036, 0.3715, 0.4096], ["N", "4a", 0.1565, 0.0398, 0.6666], ["N", "4a", 0.1819, 0.2607, 0.4192], ["S", "4a", 0.2008, 0.6427, 0.5976], ["S", "4a", 0.2209, 0.7025, 0.1895]], "relaxed_in": "r²SCAN+rVV10", "starting_structure": "a measured one from the Crystallography Open Database"}, "ground_state": {"method": "r²SCAN+rVV10", "program": "our DFT code", "energy_above_hull_meV_per_atom": 168, "magnetic_order": "none"}, "notes_on_the_results": {"notes": ["What a shell has below the lowest energy that is counted, as in the 2s bands of N, O and F, is left out, so its count can be short. That limit may run through a band here, so the marks and centres of C 2p, H 1s and N 2p may depend on it."]}, "run_times": {"this_property": ["Our DFT code, r²SCAN+rVV10 single point with density of states (64 atoms, 45 k-points, 330-point k-mesh for the density of states): 4.7 min on 16 vCPUs (Intel Xeon)."]}}